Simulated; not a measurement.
{"formula": "La2Ti2O7", "space_group": "P2_1", "property": "the gap and the moments in a hybrid functional", "method": {"name": "a hybrid functional, starting from the crystal as relaxed in r²SCAN", "program": "dft", "settings": {"hybrid": "PBE0"}, "run_in": "PBE0", "as_run": ["The DFT code calculated the crystal as relaxed in r²SCAN, with no atom moved, in PBE0, which has 25% exact exchange at every range, with the rest of exchange and correlation from PBE."], "in_general": "Bands and any moments are made self-consistent in the hybrid from the ground state's magnetic order, with atoms held and without spin–orbit coupling. The less a crystal screens, the more exact exchange it needs. In our tests against 125 nonmagnetic solids' measured gaps, HSE06 was mostly nearer where PBE0 gave under 5 eV, which averaged 0.5 too wide. PBE0 was nearer above. Beyond 6.5 eV both fell short. The DFT code gives the levels and the moments, and our own scripts find the band edges among them."}, "notes": ["The DFT code calculated the crystal as relaxed in r²SCAN, with no atom moved, in PBE0, which has 25% exact exchange at every range, with the rest of exchange and correlation from PBE."], "structure": {"cell": {"a": 7.784, "b": 5.564, "c": 13.078, "beta": 98.57}, "sites": [["La", "2a", 0.1474, 0, 0.0819], ["La", "2a", 0.2267, 0.5906, 0.4026], ["La", "2a", 0.2792, 0.0963, 0.6148], ["La", "2a", 0.3505, 0.5429, 0.8894], ["Ti", "2a", 0.0318, 0.5845, 0.6193], ["Ti", "2a", 0.0775, 0.0533, 0.8225], ["Ti", "2a", 0.4168, 0.5491, 0.1741], ["Ti", "2a", 0.4726, 0.0858, 0.379], ["O", "2a", 0.0334, 0.3308, 0.5178], ["O", "2a", 0.0297, 0.8959, 0.686], ["O", "2a", 0.0864, 0.7929, 0.9076], ["O", "2a", 0.1033, 0.3861, 0.7266], ["O", "2a", 0.1216, 0.2734, 0.9303], ["O", "2a", 0.1741, 0.6319, 0.1952], ["O", "2a", 0.2233, 0.0508, 0.3924], ["O", "2a", 0.2733, 0.6612, 0.5932], ["O", "2a", 0.3274, 0.0217, 0.8084], ["O", "2a", 0.3834, 0.2782, 0.1028], ["O", "2a", 0.4033, 0.7633, 0.0611], ["O", "2a", 0.4381, 0.4001, 0.3154], ["O", "2a", 0.476, 0.3302, 0.5197], ["O", "2a", 0.4897, 0.8919, 0.2704]], "relaxed_in": "r²SCAN", "starting_structure": "a measured one from the Crystallography Open Database"}, "values": {"band_gap_by_PBE0_in_eV": 5.24}, "notes_on_the_results": {"notes": ["Band gap (PBE0): 5.24 eV, indirect, from a point near k = (0, 0.18, 0) to Γ. At their nearest, the two edges' k-points lie 0.20 Å⁻¹ apart. The least direct gap is 5.25 eV, at Γ. r²SCAN's own gap is 3.31 eV, and its least direct gap is 3.33 eV. Here k is in the reciprocal axes of the conventional cell."]}, "run_times": {"this_calculation": ["PBE0 single point with band energies (44 atoms, 12 k-points, bands at 7 k-points): 8.8 min on 16 vCPUs (Intel Xeon)."]}}